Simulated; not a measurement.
{"formula": "NaAg2SnF8", "space_group": "P2/m", "property": "Mössbauer parameters", "of": {"nucleus": "119Sn"}, "method": {"name": "r²SCAN+rVV10", "program": "dft", "known_error": "In our tests its isomer shifts missed 27 measured ones by 0.12 mm/s on average, and its splittings were typically a quarter off, and too large for tin(II)."}, "notes": ["The parameters are for atoms at rest. Velocities are for the γ ray of 23.87 keV. The splitting has the sign of eQVzz, for the excited level's tabulated quadrupole moment Q of −132 mb (Stone, IAEA, INDC(NDS)-0833, 2021).", "The hyperfine field rests on the calculated magnetic order, leaves out its orbital and dipolar parts, and isn't given as a value. At Sb in Pd₂MnSb it was 15% too large (Phys. Rev. C 13, OSTI 7362589).", "The isomer shift is against CaSnO₃ or SnO₂, from the density at the nucleus by a straight line that is fitted to the measured shifts of 27 sites. How well it ranks similar crystals hasn't been tested.", "Spin–orbit coupling is left out, which can move the gradients at and beside Sn. In our tests it moved some heavy elements' by next to nothing, and Bi's in Bi₂Se₃ by over half.", "The gradients are those of the magnetic state, whose order, uneven filling of the orbitals or slight distortion can give a site a gradient or an asymmetry that the structure's symmetry forbids.", "The remaining notes are on the crystal's structure and ground state.", "r²SCAN+rVV10 can choose the wrong magnetic order, or give one to a crystal that really has none."], "caution": "The crystal's structure or ground state is in some doubt; see the notes after the results.", "structure": {"cell": {"a": 4.796, "b": 7.002, "c": 5.258, "beta": 96.38}, "sites": [["Na", "1a", 0, 0, 0], ["Ag", "2l", 0.5, 0.2464, 0.5], ["Sn", "1b", 0, 0.5, 0], ["F", "2m", 0.3851, 0, 0.2637], ["F", "2n", 0.364, 0.5, 0.2301], ["F", "4o", 0.1212, 0.2929, 0.7858]], "relaxed_in": "r²SCAN+rVV10", "starting_structure": "a calculated one from the Alexandria database"}, "values": {"sites": {"Sn": {"isomer_shift_mm_per_s": -0.21, "quadrupole_splitting_mm_per_s": -0.74, "Vzz_1e21_V_per_m2": 8.35, "asymmetry": 0.67, "Vzz_axis": "at 80° to its shortest bond (to F)", "contact_hyperfine_field_T": null}}}, "ground_state": {"method": "r²SCAN+rVV10", "program": "dft", "energy_above_hull_meV_per_atom": 51, "magnetic_order": "antiferromagnetic"}, "notes_on_the_results": {"notes": ["At Sn the calculation gives a contact hyperfine field of zero.", "By Löwdin's projections, Sn's valence shell holds 0.73 s and 1.23 p electrons, of which the p orbital along the axis of Vzz holds 0.40 electrons, and the two across it 0.41 each on average. These counts move charge from anions to cations, so they compare only between sites with like neighbours, and to about 0.03 electron. In our tests an imbalance of under 0.2 electron followed the gradient poorly. In a few test crystals an s electron was worth about +3.6 mm/s of shift, and a p electron −0.4.", "The remaining notes are on the crystal's structure and ground state.", "The crystal's relaxation moved far from the starting structure.", "Where a spin is spread over several atoms, as here, the gap in r²SCAN+rVV10 was typically about half of HSE06's in our tests."]}, "run_times": {"this_property": ["r²SCAN+rVV10 single point with electric field gradients (24 atoms, 128 k-points, spin-polarised): 37 s on 16 vCPUs (Intel Xeon).", "r²SCAN+rVV10 single point (24 atoms, 128 k-points, spin-polarised): 76 s on 16 vCPUs (Intel Xeon).", "Together these used 30 vCPU-minutes."]}}